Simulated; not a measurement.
{"formula": "SrMo2O5(SeO3)2", "space_group": "P-1", "property": "one free layer's structure and bands, and the energy to peel it off the crystal", "method": {"name": "r²SCAN+rVV10, with HSE06 for the gap that is marked so", "program": "dft", "known_error": "In our tests its exfoliation energies lay within the wide scatter of measurements for three crystals and 35% under the one measurement for a fourth, the gaps of 11 monolayers were on average a fifth narrower than tunnelling spectra give on a substrate (which itself narrows them), and the ionisation energies of three dichalcogenides were within 0.15 eV of the usual values on a substrate, so that with the narrow gaps their affinities came out 0.4 to 0.6 eV too large, while wide-gap BN's ionisation energy was 1.5 eV too small. Those tests were all without HSE06."}, "notes": ["Here k is in the reciprocal vectors of the layer's cell.", "The layer's values leave out spin–orbit coupling.", "The shortest contact between the crystal's layers is Se–O.", "The layer was relaxed with about 14 Å of vacuum between its images, keeping its symmetry, and wasn't tested for distortions or unstable vibrations. Its cell is converged to about 0.3% by its stress, with any steps made between relaxations in fixed cells.", "The space group and the ground state are the bulk crystal's, as are the sizes of the errors in the later notes, though their warnings about the method hold for the layer too.", "The remaining notes are on the crystal's structure and ground state.", "The gap in r²SCAN+rVV10 is typically 20 to 30% too narrow, by our tests."], "caution": "Some of these results are doubtful; see the notes after them.", "structure": {"free_layer": {"layer_group_in_its_standard_setting": "p112/a", "cell": {"a": 8.114, "b": 8.815, "gamma": 96.43}, "columns": ["element", "x", "y", "height_Å"], "atoms": [["Sr", 0.25, 0.5, -0.459], ["Sr", 0.75, 0.5, 0.459], ["Mo", 0.0466, 0.8771, -1.491], ["Mo", 0.4534, 0.1229, -1.491], ["Mo", 0.5466, 0.8771, 1.491], ["Mo", 0.9534, 0.1229, 1.491], ["Se", 0.6371, 0.7743, -1.74], ["Se", 0.8629, 0.2257, -1.74], ["Se", 0.1371, 0.7743, 1.74], ["Se", 0.3629, 0.2257, 1.74], ["O", 0.5362, 0.077, -2.973], ["O", 0.9638, 0.923, -2.973], ["O", 0.127, 0.7068, -1.719], ["O", 0.373, 0.2932, -1.719], ["O", 0.25, 0.0, -1.489], ["O", 0.5405, 0.6092, -1.211], ["O", 0.9595, 0.3908, -1.211], ["O", 0.678, 0.2365, -0.893], ["O", 0.822, 0.7635, -0.893], ["O", 0.5568, 0.9054, -0.697], ["O", 0.9432, 0.0946, -0.697], ["O", 0.0569, 0.9054, 0.697], ["O", 0.4431, 0.0946, 0.697], ["O", 0.178, 0.2365, 0.893], ["O", 0.322, 0.7635, 0.893], ["O", 0.0405, 0.6092, 1.211], ["O", 0.4595, 0.3908, 1.211], ["O", 0.75, 0.0, 1.489], ["O", 0.627, 0.7068, 1.719], ["O", 0.873, 0.2932, 1.719], ["O", 0.0362, 0.077, 2.973], ["O", 0.4638, 0.923, 2.973]], "relaxed_in": "r²SCAN+rVV10"}, "bulk_crystal": {"cell": {"a": 7.782, "b": 8.14, "c": 8.801, "alpha": 83.16, "beta": 65.33, "gamma": 66.4}, "sites": [["Sr", "2i", 0.0748, 0.2241, 0.4748], ["Mo", "2i", 0.2232, 0.9664, 0.0503], ["Mo", "2i", 0.2301, 0.3736, 0.8031], ["Se", "2i", 0.256, 0.5508, 0.1455], ["Se", "2i", 0.2687, 0.7699, 0.6843], ["O", "2i", 0.0984, 0.5217, 0.0647], ["O", "2i", 0.1063, 0.9027, 0.8713], ["O", "2i", 0.1199, 0.7809, 0.1948], ["O", "2i", 0.14, 0.6293, 0.7153], ["O", "2i", 0.1703, 0.4846, 0.3384], ["O", "2i", 0.1864, 0.8967, 0.5476], ["O", "2i", 0.2335, 0.1691, 0.9248], ["O", "2i", 0.2598, 0.0296, 0.2091], ["O", "2i", 0.2769, 0.2803, 0.6176], ["O", "2i", 0.4506, 0.802, 0.9293], ["O", "2i", 0.4537, 0.3881, 0.7779]], "relaxed_in": "r²SCAN+rVV10", "starting_structure": "a measured one from the Crystallography Open Database"}}, "values": {"exfoliation_energy_meV_per_Å2": 21.4, "exfoliation_energy_meV_per_atom": 48, "layer_band_gap_eV": 3.23, "layer_gap_is_direct": null, "layer_least_direct_gap_eV": 3.29, "layer_least_direct_gap_at": "a point near k = (0.22, −0.08)", "layer_band_gap_hse06_eV": 4.21, "layer_ionisation_energy_eV": 7.78, "layer_electron_affinity_eV": 4.55, "layer_magnetic_order": "none", "layer_thickness_between_outermost_nuclei_Å": 5.95, "layer_strain_when_freed_percent": {"least": -0.5, "greatest": 0.4}, "layer_spacing_in_the_crystal_Å": 6.52, "shortest_contact_between_layers_Å": 2.8}, "ground_state": {"method": "r²SCAN+rVV10", "program": "dft", "energy_above_hull_meV_per_atom": 0, "magnetic_order": "none"}, "notes_on_the_results": {"notes": ["The layer's gap comes out indirect, with its valence top at Γ and its conduction bottom at a point near k = (0.46, −0.35), but by under 0.1 eV, too little for the method to settle.", "In HSE06, by the DFT code, at the same positions and without spin–orbit coupling, the layer's gap is 4.21 eV, direct or nearly so. The crystal's gap in HSE06 is 3.69 eV."]}, "run_times": {"this_property": ["r²SCAN+rVV10 single point, 13 runs (32 atoms): from 9 s to 16 s (both of those: 45 k-points) on 16 vCPUs (AMD EPYC), summing to 3.0 min.", "r²SCAN+rVV10 relaxation in a fixed cell, 5 runs (32 atoms, 9 k-points, cell with vacuum): from 16 s (5 steps) to 27 s (8 steps) on 16 vCPUs (AMD EPYC), summing to 1.9 min.", "r²SCAN+rVV10 single point with band energies, 3 runs (32 atoms, 9 k-points, cell with vacuum): from 36 s (bands at 31 k-points) to 46 s (bands at 49 k-points) on 16 vCPUs (AMD EPYC), summing to 2.0 min.", "HSE06 single point with band energies, 2 runs (32 atoms, bands at 3 k-points): 38 s (3×3×3 k-mesh) and 53 s (4 k-points, cell with vacuum) on 32 vCPUs (AMD EPYC).", "Together these used 2.6 vCPU-hours."]}}